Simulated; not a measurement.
{"step": "Ru(Me-amd)2(CO)2* + O* → Ru(Me-amd)(CO)2* + CH3NC(CH3)(O)NCH3*", "covered_by": "O*, 12 in the cell, or 7.5 a nm²", "abbreviations": {"Me-amd": "N,N'-dimethylacetamidinate, C4H9N2"}, "face": "Ru(0001)", "about": "Part of a network of reactions for the thermal atomic layer deposition of Ru on itself. The slab was cut from the crystal at rev-vdW-DF2's lattice (a = 2.711, c = 4.276 Å), and is 6.4 Å thick, with its lowest 50% of atoms held. In rev-vdW-DF2's tests of this slab with Cl, CO and an adatom, a finer k-mesh than the energies' moved an energy of adsorption by up to 0.01 eV (0.5%), a wider cell (where the site was the same) by 0.01 eV (0.6%), and more held layers by 0.07 eV (3.3%), where the percentages are of those energies' mean size.", "method": "Plane-wave PAW DFT in our DFT code. rev-vdW-DF2 made the structures and vibrations, from starts that learned potentials proposed, and r²SCAN+rVV10, optB88-vdW and RPBE are single points on those structures. optB88-vdW is close kin to rev-vdW-DF2, so their agreement shows little. RPBE has no dispersion, so it binds large fragments too weakly, to the slab and to each other. A star marks what is adsorbed. Energies are electronic, with no zero-point energy unless they say so. PET-MAD ran with D3 dispersion. The slab is Ru100, with its lowest 50 atoms held, in a cell of 1.59 nm² by 27.5 Å, with a dipole correction. Its k-mesh is 2×2 shifted for structures and 3×3 shifted for energies, which are extrapolated from a Gaussian smearing of 0.2 eV. Each energy had a search for lower electronic states. rev-vdW-DF2's also tested for a magnet, and the other methods have spin only where it found one. In a bond or a structure the slab's atoms are marked (s) and the layer's (l), and z is from the slab's highest atom under the layer alone. Atoms count as bonded within 1.22 times the sum of their covalent radii plus 0.1 Å, and hollows of different stacking aren't told apart. Wavenumbers are with the slab held still, so by the reduced mass the stretch of a bond to one of its atoms is too low, by up to about half where that atom is much the lighter. The layer is held still too, so the stretch of a heavy atom's bond to one of its light atoms can be several times too low. The layer's copies are spectators, and whatever the equation names is added to them. Every structure has that same count, which stay whole on the slab but are arranged anew, and its energy is taken against the layer alone, as its own search arranged it, which needn't be the lowest way. What is added can squeeze the spectators into the rest of a small cell, which can cost more than on a wide face at this coverage. Only a metal atom that is added, bare or in a complex, may bond to spectators, and not if one of its ligands is their like. Any other bond to one counts as another species, and so as another step. Whether such a layer would form, or last at a process's temperature, isn't tested here. Each reactant and product is at its lowest found, in a cell of its own with the whole layer. But Ru(Me-amd)2(CO)2* was sought by landing the free molecule, so a lower form may lie behind a barrier. A path may pass through such a form, and the values still count from the given one.", "the_layer_alone_in_rev-vdW-DF2": {"copies_by_their_bonds": {"O to 3 Ru": 12}}, "search": "The learned potential PET-MAD began 64 scans, tried tops in 96 further arrangements of the spectators, and refined the lowest. A further search put DFT's top on the clean face among the spectators. Another search began from a low pose of Ru(Me-amd)2(CO)2* that DFT had relaxed. DFT tried only the lowest few paths, and a lower one may exist. Moves between sites, of the spectators too, are taken to be faster than the step.", "known_errors": ["Against 15 barriers of small molecules on Ru, Rh, Ir and NiAl, derived from measurements (three are those of functionals that match molecular beams, one of them RPBE), the mean absolute error was 0.41 eV (46% of the mean size) in rev-vdW-DF2, 0.50 (55%) in r²SCAN+rVV10, 0.35 (39%) in optB88-vdW and 0.16 (18%) in RPBE. On average rev-vdW-DF2 put the 7 from the gas 0.56 eV (77%) too low, the 5 splittings on the surface 0.29 eV (31%) too low and the 3 recombinations 0.28 eV (22%) too high. In rev-vdW-DF2, 29 differences between them of over 0.2 eV (0.87 on average) were 58% off, and 86% had the right sign. So rev-vdW-DF2 missed our pass mark (0.2 eV and 25%, with differences under 50% off and 85% right in sign). RPBE met it. Trends between faces are barely tested. No measured case had a halogen, a precursor or a large ligand, or was on Mo or a silicide.", "In all 26 whole reactions that were checked against tabulated enthalpies (of metal halides, carbonyls and RuO₄), all four methods put the way from the gaseous precursor to the film too far uphill, by a mean 1.6 to 1.9 eV a molecule (47% to 57% of the mean size). Their spread doesn't show this error, and how it's shared among the steps is unknown.", "That check is of clean faces. Among spectators only two values were checked, water's binding among O on Ru and CO's barrier to burning among O on Rh (with 0.44 of a layer, against the measured 0.5), and the mean absolute error was 0.18 eV (20% of the mean size) in rev-vdW-DF2, 0.33 (37%) in r²SCAN+rVV10, 0.18 (21%) in optB88-vdW and 0.27 (30%) in RPBE. These are too few for a pass.", "A lower arrangement may exist. A fragment that is no step's reactant has seldom had such a start.", "Of 161 random states and tops on covered faces, a search twice as long from another seed found one lower by over 0.1 eV for 29 (18%), by 1.12 eV at most, and only a higher one for 25. It found one for 1 of the 2 that had none.", "In 14 random cases with no spin in the narrower cells, VASP's r²SCAN+rVV10 gave the saddles' heights over their two ends within 0.008 eV of this program's on average (1.0% of their mean size), and 0.04 eV at worst."], "outcome": "The top is a saddle that was converged on DFT's forces, with a negative curvature along its mode. DFT relaxations from its two sides gave the structures before and after it. Those could stop at 0.05 eV/Å, so either may be a shelf and no true minimum. It's the highest point of a path of several stages, not all of which DFT followed.", "top_above_the_reactants_eV": {"covered": {"rev-vdW-DF2": 2.76, "r²SCAN+rVV10": 2.76, "optB88-vdW": 2.7, "RPBE": 2.76, "range": "0.06 eV, 2% of their mean size (0.06 eV without RPBE)"}}, "rates": {"about": "By transition-state theory, at kT/h over the highest in free energy of the top and the two sides, with no tunnelling, diffusion or count of equivalent paths. Where two fragments meet, a constant is per site, and is to be multiplied by both coverages. The adsorbate's atoms vibrate harmonically on a rigid slab, with imaginary modes and those under 50 cm⁻¹ raised to that, which understates the entropy of what is loosely bound. They leave out the layer's own vibrations and the entropy of its arrangements. The products apart have no energy here, so no rise to them is counted.", "°C": [200, 300, 400], "forward": {"rev-vdW-DF2_zero_point_change_to_the_top_eV": -0.08, "rev-vdW-DF2_prefactor_over_the_top_at_300_°C_per_s": "2.1e+13", "log10_rate_constant_per_s": {"rev-vdW-DF2": [-15.3, -10.3, -6.7], "r²SCAN+rVV10": [-15.3, -10.3, -6.7], "optB88-vdW": [-14.6, -9.7, -6.2], "RPBE": [-15.3, -10.3, -6.7], "range": [0.7, 0.6, 0.5], "range_without_RPBE": [0.7, 0.6, 0.5]}}}, "in_rev-vdW-DF2": {"apart": {"Ru(Me-amd)2(CO)2*": "Ru to 2 Ru; N to 1 Ru (×3); H to 1 Ru; N to 2 Ru; C to 1 Ru", "O*": "O to 3 Ru"}, "along_the_path": {"before": {"eV_against_the_top_on_the_structures_mesh": -0.6, "parting_Ru1–N21_Å": 2.07, "forming_C22–O36_Å": 1.38, "bonded": "Ru to 3 Ru; N to 1 Ru (×3); N to 2 Ru; C to 1 Ru; O to 1 Ru"}, "top": {"eV_against_the_top_on_the_structures_mesh": 0.0, "parting_Ru1–N21_Å": 2.56, "forming_C22–O36_Å": 1.4, "bonded": "Ru to 3 Ru; N to 1 Ru (×3); N to 2 Ru; C to 1 Ru; O to 1 Ru"}, "after": {"eV_against_the_top_on_the_structures_mesh": -0.13, "parting_Ru1–N21_Å": 3.48, "forming_C22–O36_Å": 1.39, "bonded": "Ru to 3 Ru; N to 1 Ru (×3); N to 2 Ru; C to 1 Ru; O to 1 Ru"}}, "at_the_top": {"bonds_to_the_slab_Å": {"Ru1–Ru(s)": [2.5, 2.89, 3.05], "N6–Ru(s)": [2.14], "N12–Ru(s)": [2.19], "N21–Ru(s)": [2.16], "N27–Ru(s)": [2.11, 2.22], "C34–Ru(s)": [2.17], "O36–Ru(s)": [2.15]}, "own_bonds_Å": {"C2–N6": 1.47, "N6–C7": 1.32, "C7–C8": 1.5, "Ru1–N12": 2.11, "C7–N12": 1.4, "N12–C13": 1.48, "C17–N21": 1.47, "N21–C22": 1.51, "C22–C23": 1.53, "C22–N27": 1.53, "N27–C28": 1.47, "Ru1–C32": 1.89, "C32–O33": 1.16, "Ru1–C34": 1.94, "C34–O35": 1.19, "C22–O36": 1.4}, "bader_charge_e": -1.04, "bader_charges_e": {"Ru1": 0.69, "C2": 0.3, "N6": -1.09, "C7": 0.93, "C8": 0.02, "N12": -0.99, "C13": 0.3, "C17": 0.29, "N21": -0.93, "C22": 1.01, "C23": 0.03, "N27": -0.9, "C28": 0.3, "C32": 0.85, "O33": -1.12, "C34": 0.73, "O35": -1.09, "O36": -0.99}, "work_function_eV": {"the_layer_alone": 6.06, "with_it": 4.89}, "wavenumbers_cm-1": "9i 43 49 68 80 84 97 113 127 138 148 151 155 173 211 216 225 231 241 261 265 280 282 299 307 330 353 360 365 376 400 413 424 438 442 450 453 458 472 482 497 510 522 537 557 591 602 680 745 787 843 931 982 994 1007 1020 1031 1045 1066 1067 1068 1077 1088 1088 1093 1096 1120 1145 1250 1316 1345 1348 1365 1385 1393 1395 1404 1413 1416 1417 1430 1435 1442 1449 1452 1458 1476 1491 1763 1915 2632 2908 2924 2935 2939 2955 2986 2987 2995 2998 3008 3013 3018 3047 3054 3078 3084 3117", "to_the_nearest_spectators_Å": ["H30–O(l) 2.09", "H30–O(l) 2.40", "H20–O(l) 2.48"]}}, "notes": ["Some of the clean face's values are from a cell of another width."], "doubts": ["Some of these results are doubtful; see the notes after them."], "notes_on_the_results": {"doubts": ["The new bond has already formed in the minimum before this top. DFT didn't follow the way there, so the barrier may be too low.", "On the clean face, the new bond has already formed in the minimum before the top. DFT didn't follow the way there, so the barrier may be too low."]}, "run_times": ["a search for a fragment's layers with the learned potential PET-MAD (137 atoms): 3,325 s on 16 vCPUs (AMD EPYC).", "anneals by molecular dynamics, and relaxations with a learned potential, and not DFT (112 atoms): 113 s on one shared H100.", "relaxations with a learned potential, and not DFT (112 atoms): 1 s on one shared H100.", "rev-vdW-DF2 relaxation of a slab in our DFT code, 4 runs (112 atoms): 83 to 99 s each on 16 vCPUs (AMD EPYC).", "rev-vdW-DF2 single point on a slab in our DFT code, with a search for lower electronic states, 3 runs (112 atoms): 66 to 700 s each on 16 vCPUs (AMD EPYC).", "a search for a fragment's poses with the learned potential PET-MAD (135 atoms): 962 s on 16 vCPUs (AMD EPYC).", "a search for a step's saddles with the learned potential PET-MAD, 4 runs (136 to 148 atoms): 1,491 to 8,765 s each on 16 vCPUs (AMD EPYC, Intel Xeon).", "a search for a fragment's poses among spectators with the learned potential PET-MAD (147 atoms): 2,146 s on 16 vCPUs (Intel Xeon).", "rev-vdW-DF2 search for a saddle and its ends in our DFT code, with the learned potential PET-MAD choosing the steps, 2 runs (148 atoms): 2,083 to 11,237 s each on 16 vCPUs (Intel Xeon).", "r²SCAN+rVV10 single point on a slab in our DFT code, with a search for lower electronic states, 2 runs (112 to 148 atoms): 411 to 930 s each on 16 vCPUs (AMD EPYC, Intel Xeon).", "optB88-vdW single point on a slab in our DFT code, with a search for lower electronic states, 2 runs (112 to 148 atoms): 93 to 242 s each on 16 vCPUs (AMD EPYC, Intel Xeon).", "RPBE single point on a slab in our DFT code, with a search for lower electronic states, 2 runs (112 to 148 atoms): 111 to 118 s each on 16 vCPUs (AMD EPYC).", "rev-vdW-DF2 relaxation of a held top in our DFT code, with the learned potential PET-MAD choosing the steps (148 atoms): 350 s on 16 vCPUs (Intel Xeon).", "a run of our DFT code that needed more memory (148 atoms): 365 s on 16 vCPUs (AMD EPYC).", "rev-vdW-DF2 single point on a slab in our DFT code, with a search for lower electronic states (148 atoms): 783 s on 32 vCPUs (Intel Xeon).", "rev-vdW-DF2 force constants of an adsorbate by finite differences in our DFT code, 6 runs (148 atoms): 1,531 to 2,306 s each on 16 vCPUs (AMD EPYC, Intel Xeon)."]}